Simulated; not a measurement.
{"formula": "Zr2CoSi2", "space_group": "C2/m", "property": "phonon-limited electrical resistivity", "method": {"name": "An attempt at harmonic phonons and their coupling to each spin's electrons by linear response in PBEsol, without spin–orbit coupling", "program": "dft", "known_error": "It leaves out magnons and disorder of the spins, and in our tests it gave 0.24 to 0.79 times the measured resistivities of seven magnets that are ordered at 300 K, and Fe's current a polarisation of 21%, against 77% measured in a film (arXiv:2412.20531)."}, "notes": ["It's in PBEsol since we don't run r²SCAN's linear response on magnets.", "The remaining notes are on the crystal's structure and ground state.", "r²SCAN can give a metal moments that are too large, or that the real one lacks, and can choose the wrong order."], "structure": {"cell": {"a": 9.845, "b": 3.911, "c": 9.452, "beta": 118.49}, "sites": [["Zr", "4i", 0.001, 0, 0.1744], ["Zr", "4i", 0.187, 0, 0.6007], ["Co", "4i", 0.2755, 0, 0.127], ["Si", "4i", 0.3548, 0, 0.9303], ["Si", "4i", 0.4876, 0, 0.6232]], "relaxed_in": "r²SCAN", "starting_structure": "a calculated one from the Materials Project"}, "values": {"resistivity_300K_microohm_cm": null}, "ground_state": {"method": "r²SCAN", "program": "dft", "energy_above_hull_meV_per_atom": 0, "magnetic_order": "antiferromagnetic"}, "notes_on_the_results": {"notes": ["No value is given. PBEsol loses its moments, so the response would be of another state than the ground state's. Either state may be the real one."]}, "run_times": {"this_property": ["PBEsol single point (20 atoms, 32 k-points, spin-polarised): 16 s on 4 vCPUs (AMD EPYC).", "PBEsol single point, 2 runs (20 atoms, 270 k-points): 10 s and 27 s (spin-polarised) on 16 vCPUs (AMD EPYC).", "PBEsol relaxation (20 atoms, 128 k-points, spin-polarised, 8 steps): 32 s on 16 vCPUs (AMD EPYC).", "Together these used 19 vCPU-minutes."]}}